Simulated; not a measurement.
{"property": "binding of a point defect to a dislocation", "host": "GaAs", "host_structure": "zinc-blende", "dislocation": "perfect 60° dislocation", "burgers_vector": "1/2⟨110⟩, 4.01 Å long", "line": "⟨110⟩", "glide_plane": "{111}", "core": "Ga core", "form": "glide set, with a 5/7 ring and a single period (rings as seen along the line)", "defect": "interstitial H", "series": ["Interstitials at the perfect 60° dislocation (Ga core) in GaAs, by defect", "Interstitial H at the dislocations of GaAs, by dislocation"], "definition": "The defect's energy in the perfect crystal less that at its best place found at the core, each over the same cell without it, so that a positive value means attraction. The defect is defined by the atoms added and removed, and may take any shape. The main value has the Fermi level at the middle of each method's own gap, and on each side the charge that HSE06 makes stable there, among those found. The cores' own bands keep their filling.", "cell": "A periodic cell of 576 atoms, 16.0 Å long along the line, has two straight dislocations of opposite sign. Each lies 20 Å from the nearest other, and the cell was strained to cancel its mean stress, except along the line. They were begun undissociated, and the cell is too small for widely split partials. The two cores are chemically unlike, and can carry opposite charges, which shifts each one's electrostatic potential. One dislocation takes the defect.", "method": "Plane-wave PAW DFT in our DFT code, at 0 K, with no vibrations or spin–orbit coupling. Every run has a cutoff of 330 eV (the middle of its fade, and below the program's default for many elements), with our DFT code's larger frozen core for As, and Gaussian smearing of 0.01 eV. r²SCAN relaxed the structures, at its own lattice. The values in HSE06 and a dielectric-dependent r²SCAN hybrid (8.6% exact exchange, which is 1/ε∞ in r²SCAN) are single points on those. Each supercell's energy follows our DFT code's search for lower electronic states, magnetic ones included. The reference is a perfect supercell of 576 atoms with the same length along the line. Forces are under 0.02 eV/Å, at the k-point (¼, ¼, ¼). Charged cells have Kumagai and Oba's correction, with r²SCAN's static permittivity (a mean of 13.7), and the two cells are aligned by the potential at the atoms farthest from the cores. A charge counts only where our own test finds its carriers bound to the defect, and not spread through the cell or along a core. A carrier that only a hybrid's own relaxation would trap is missed.", "search": "At the core the learned potential PET-MAD made 96 relaxations, from unlike hollows and other places and from random leaps. At each charge of the main search another learned potential relaxed 76 starts. DFT relaxed 24 structures: the lowest of those, and at other charges its own lowest and some with a bond opened. The perfect crystal was searched likewise, with 9 in DFT.", "known_errors": "This kind of calculation missed its small check against measurements. In Si, r²SCAN binds neutral O 44% and neutral B 90% more strongly than measured, and neutral Au 53% more weakly, though measurements average over sites. A weaker check of sites, mostly against images of nitride alloys, passed with 9 of 10: in eight cases in GaN, AlN and diamond (four from one experiment) r²SCAN puts the solute on the observed side of the core, as its size alone would, and in GaN it picks the dislocation that gathers more Al, but not the one that gathers more Mg. Binding energies in other hosts, and the charge levels, are unchecked. In 15 repeats, a cell with 1.8 times the atoms changed r²SCAN's binding by 0.025 eV (3%) on average, and by up to 0.08 eV (20%) for a charged dopant in GaAs. In 5, a longer line changed it by 0.016 eV (1%) on average. In 29 random cases, two searches from different seeds, one twice as wide and neither with exchanges of atoms, gave main values within 0.05 eV in 25. For a vacancy and an interstitial in SiC they differed by 0.6 and 0.7 eV (19 and 66%). In 6 cases the energy at some charge differed by over 0.1 eV, so the other charges and the levels are less sure. On 67 bindings in 14 semiconductors, r²SCAN in VASP differed by 0.024 eV (2%) on average, and at most by 0.18 eV (43%), for Cu in InP. That leaves out five in which VASP ended in another spin state, and those in which it gave no value. In 58 tests of r²SCAN, PBEsol and RPBE on small cells, these settings gave forces within 0.5% of those at 600 eV with the default cores.", "doubts": ["A charged defect's binding here includes the electrostatic potential of a charged line, which depends on the distance to the other core, and in a real crystal on its screening."], "charge": {"at_the_core": -1, "in_the_perfect_crystal": 1}, "binding_energy_eV": {"r²SCAN": 1.29, "HSE06": 1.2, "dielectric-dependent r²SCAN hybrid": 1.31}, "agreement": "All find attraction. They span 0.11 eV, or 9% of their mean size.", "by_charge": {"+3": {"r²SCAN at the core": "leaves holes in a band", "r²SCAN in the perfect crystal": "not calculated"}, "+1": {"r²SCAN at the core": "2 Ga at 1.65–1.76 Å, 0.0 μB", "r²SCAN in the perfect crystal": "1 As + 1 Ga at 1.54–1.85 Å, 0.0 μB", "binding_eV": {"r²SCAN": 0.63, "HSE06": 0.63}}, "0": {"r²SCAN at the core": "2 Ga at 1.69–1.74 Å, 1.0 μB", "r²SCAN in the perfect crystal": "1 Ga + 1 As at 1.66–1.72 Å, 1.0 μB, and metastable, as freeing carriers to a band gains 0.14 eV"}, "−1": {"r²SCAN at the core": "2 Ga at 1.67–1.80 Å, 0.0 μB", "r²SCAN in the perfect crystal": "1 Ga at 1.65 Å, 0.0 μB", "binding_eV": {"r²SCAN": 1.74, "HSE06": 1.67}}, "−2": {"r²SCAN at the core": "1 Ga at 1.60 Å, 1.0 μB, but not stable while the clean core is neutral, so the core itself may hold these carriers", "r²SCAN in the perfect crystal": "not calculated"}, "−3": {"r²SCAN at the core": "1 Ga at 1.59 Å, 0.0 μB, but not stable while the clean core is neutral, so the core itself may hold these carriers", "r²SCAN in the perfect crystal": "not calculated"}}, "charge_levels": {"about": "Transitions between the charges that count, in eV above the perfect crystal's valence edge, so with no shallow, hydrogen-like ones. HSE06 has only the charges that r²SCAN makes stable in or near its gap, at the core or in the crystal. The core's are given only within the window in which the clean core stays neutral, as judged by the clean array's bands and by opening or forming a bond to trap two carriers, with like trials of one.", "r²SCAN": {"crystal's_gap": 0.96, "in_the_perfect_crystal": {"+1/−1": 0.7}, "window": [0.16, 0.72], "at_the_core": "none found", "binding_eV_with_the_Fermi_level_at_the_window's_ends": [0.65, 1.74]}, "HSE06": {"crystal's_gap": 1.36, "in_the_perfect_crystal": {"+1/−1": 0.92}, "window": [0.17, 1.08], "at_the_core": {"+1/−1": 0.39}, "binding_eV_with_the_Fermi_level_at_the_window's_ends": [0.63, 1.67]}}, "by_place": {"about": "r²SCAN's binding at each unlike place that it relaxed, with the charge +1 there and in the perfect crystal. It leaves out 2 where the defect didn't hold that charge or the other dislocation changed, which may be lower.", "columns": ["x from the core's middle (Å)", "y", "the clean site's volume (% over the crystal's)", "nearest atoms", "binding (eV)"], "rows": [[0.7, 0.6, 2.6, "2 Ga at 1.65–1.76 Å", 0.63], [0.8, -2.9, 8.9, "1 As at 1.53 Å", 0.54], [-0.3, -3.0, 10.8, "1 As at 1.54 Å", 0.4], [4.6, -3.2, 5.4, "1 As at 1.55 Å", 0.3]]}, "structures_in_r²SCAN": {"about": "Of the main states. Atoms are given in Å from the guest, with z along the line, and at the core y normal to {111}. The crystal's nearest neighbours are 2.45 Å apart. An interstitial's clean site is the six nearest atoms of the clean cell. A Löwdin charge depends on its basis, and suits only a comparison of the two places.", "clean_core": {"period_ang": 4.01, "in_8.02_ang_of_line": {"rings_of_3_4_5_or_7_atoms": {"5": 2, "7": 6}, "atoms_without_their_four_usual_neighbours": {"Ga bonded to 2 As and 1 Ga": 2, "Ga bonded to 3 As and 1 Ga": 2}}, "shortest_and_longest_bonds_ang": {"Ga–As": [2.38, 2.65], "Ga–Ga": [2.42, 2.42]}, "least_and_greatest_bond_angle_deg": [93, 143]}, "at_the_core": {"ang_from_the_core's_middle": 0.7, "side": "the extra half-plane's (compressed)", "clean_site's_Voronoi_volume_percent_over_the_crystal's": 5.0, "electron's_potential_energy_at_the_clean_site_over_the_far_atoms'_eV": -0.07, "nearest_atoms": "2 Ga at 1.67–1.80 Å", "host_atoms_that_moved_over_0.3_bonds": 0, "Lowdin_charge_e": -0.1, "moment_added_to_the_cell_muB": 0.0, "charge_correction_eV": 0.06, "atoms": ["H 0.00 0.00 0.00", "Ga -0.08 0.30 1.64", "Ga 0.04 0.18 -1.79", "Ga 2.40 0.06 -1.39", "As -2.12 -0.92 1.87", "As -0.48 2.65 1.31", "As -2.04 -0.95 -2.15", "Ga -3.30 -0.13 -0.21", "Ga 2.12 0.11 2.65", "As 3.24 -0.90 0.67", "As -0.44 2.46 -2.67", "Ga -1.57 3.36 -0.71", "As 2.84 2.45 -0.99", "Ga 1.79 3.37 1.06", "As 0.02 -4.00 0.23", "Ga -1.38 -3.35 -1.85", "Ga -1.39 -3.31 2.15", "Ga 2.58 -3.30 0.50", "As -3.72 2.31 -0.51"]}, "in_the_perfect_crystal": {"nearest_atoms": "1 As + 1 Ga at 1.54–1.85 Å", "host_atoms_that_moved_over_0.3_bonds": 0, "Lowdin_charge_e": -0.03, "moment_added_to_the_cell_muB": 0.0, "charge_correction_eV": 0.06, "atoms": ["H 0.00 0.00 0.00", "As 0.00 1.54 0.00", "Ga 0.00 -1.85 0.00", "Ga -1.21 2.04 2.09", "Ga -1.21 2.04 -2.10", "Ga 2.42 2.04 0.00", "As 1.19 -2.18 2.06", "As -2.38 -2.18 0.00", "As 1.19 -2.18 -2.06", "As 0.01 1.15 4.02", "As -3.48 1.15 2.00", "As 3.48 1.15 2.01", "As -3.48 1.15 -2.01", "As 0.01 1.15 -4.02", "As 3.48 1.15 -2.01", "Ga -0.03 -1.31 4.03", "Ga -3.48 -1.31 2.03", "Ga 3.50 -1.31 1.99", "Ga -0.03 -1.31 -4.03", "Ga -3.48 -1.31 -2.04", "Ga 3.50 -1.31 -1.99"]}}, "run_times": ["r²SCAN relaxation of the host alone in the dipole's cell, with a search for lower electronic states, in our DFT code (576 atoms): 45 s on one H200.", "a search of a defect's sites and shapes, with the learned potential PET-MAD, 2 runs (576 atoms): 313 to 557 s each on 16 vCPUs (AMD EPYC, Intel Xeon).", "r²SCAN relaxation of the defect in the dipole's cell, with a search for lower electronic states, in our DFT code, 24 runs (577 atoms): 51 to 148 s each on one H100.", "relaxations with a learned potential, and not DFT, 11 runs (577 atoms): 15 to 25 s each on one shared H100.", "r²SCAN relaxation of the host after the guest has left, in the dipole's cell, with a search for lower electronic states, in our DFT code, 3 runs (576 atoms): 53 to 63 s each on one H100.", "HSE06 single point of the defect in the dipole's cell, with a search for lower electronic states, in our DFT code, 3 runs (577 atoms): 102 to 107 s each on one H100.", "HSE06 single point of the host alone in the dipole's cell, with a search for lower electronic states, in our DFT code (576 atoms): 92 s on one H200.", "r²SCAN relaxation of carriers that the clean core traps, in the dipole's cell, with a search for lower electronic states, in our DFT code, 5 runs (576 atoms): 67 to 129 s each on one H100.", "r²SCAN relaxation of carriers that the clean core traps, in the dipole's cell, with a search for lower electronic states, in our DFT code (576 atoms): 73 s on one H200.", "dielectric-dependent r²SCAN hybrid single point of the defect in the dipole's cell, with a search for lower electronic states, in our DFT code (577 atoms): 128 s on one H100.", "dielectric-dependent r²SCAN hybrid single point of the host alone in the dipole's cell, with a search for lower electronic states, in our DFT code (576 atoms): 111 s on one H200.", "r²SCAN relaxation of the host alone in the perfect supercell, with a search for lower electronic states, in our DFT code (576 atoms): 41 s on one H100.", "r²SCAN relaxation of the defect in the perfect supercell, with a search for lower electronic states, in our DFT code, 9 runs (577 atoms): 47 to 97 s each on one H100.", "HSE06 single point of the defect in the perfect supercell, with a search for lower electronic states, in our DFT code, 2 runs (577 atoms): 98 to 100 s each on one H100.", "HSE06 single point of the host alone in the perfect supercell, with a search for lower electronic states, in our DFT code (576 atoms): 87 s on one H200.", "dielectric-dependent r²SCAN hybrid single point of the defect in the perfect supercell, with a search for lower electronic states, in our DFT code (577 atoms): 127 s on one H100.", "dielectric-dependent r²SCAN hybrid single point of the host alone in the perfect supercell, with a search for lower electronic states, in our DFT code (576 atoms): 114 s on one H200."]}